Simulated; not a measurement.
{"formula": "Ta5Nb4Mo", "space_group": "P4/mmm", "property": "orbital make-up of the electronic states", "method": {"name": "r²SCAN, with Löwdin's projections of the states", "program": "our DFT code", "known_error": "In our tests on 61 crystals, our DFT code and VASP agreed within 0.05 eV on a centre and 1 point on a share nine times in ten, but another choice of orbitals often changes a share by 10 to 60% of itself, and typically moves a centre by 0.1 eV, or by 0.3 for an early metal's d and 0.7 for a metal's p."}, "notes": ["Our DFT code projects the states on free atoms' orbitals, made orthogonal by Löwdin's method, and our own script averages over energy, so counts and shares are approximate.", "A shell's centre is the mean energy of the middle 80% of its filled states, over all its element's atoms, and its marks are the means around their 10% and 90% points. Its count includes its share of the bonds, so a formally empty shell has one too.", "Energies are from the Fermi level, and states are counted down to −17 eV. A shell may have gaps between its marks, so its centre is a mean and needn't be a level. Weight in a distant band can pull a mark far out, and the centre too.", "Densities of states are of both spins, and are converged to about 5%, except beside narrow peaks and in dips. Those at the Fermi level are averaged over about 0.1 eV, so beside a steep edge they take in its tail.", "The rest of the states lies in shells that aren't named, such as most elements' outer s, or in no orbital, as between the atoms. Most metals' empty p shells aren't projected on, so their neighbours' counts and shares take in part of that weight.", "These states are calculated without spin–orbit coupling, which would split Ta 5d."], "structure": {"cell": {"a": 3.279, "c": 16.509}, "sites": [["Ta", "1a", 0, 0, 0], ["Ta", "2g", 0, 0, 0.2021], ["Ta", "2g", 0, 0, 0.4054], ["Nb", "2h", 0.5, 0.5, 0.1011], ["Nb", "2h", 0.5, 0.5, 0.3021], ["Mo", "1d", 0.5, 0.5, 0.5]], "relaxed_in": "r²SCAN", "starting_structure": "a calculated one from the Alexandria database"}, "values": {"filled_shells": {"Ta 5d": {"electrons_per_atom": 3.9, "centre_eV": -1.72, "lower_mark_eV": -3.6, "upper_mark_eV": -0.3}, "Nb 4d": {"electrons_per_atom": 4.3, "centre_eV": -1.71, "lower_mark_eV": -3.6, "upper_mark_eV": -0.3}, "Mo 4d": {"electrons_per_atom": 5.3, "centre_eV": -1.92, "lower_mark_eV": -3.8, "upper_mark_eV": -0.4}}, "states_at_the_fermi_level_per_eV_per_atom": 1.25, "mean_states_per_eV_per_atom_in_ranges_from_the_fermi_level": {"−1.5 to 0 eV": 1.44, "−0.3 to 0 eV": 1.51, "0 to 0.3 eV": 1.04, "0 to 1.5 eV": 0.57}, "shares_at_the_fermi_level_percent": {"Ta 5d": 40, "Nb 4d": 38, "Mo 4d": 7, "the rest": 15}, "states_at_the_fermi_level_per_eV_per_atom_of_its_element": {"Ta 5d": 1.01, "Nb 4d": 1.18, "Mo 4d": 0.93}}, "ground_state": {"method": "r²SCAN", "program": "our DFT code", "energy_above_hull_meV_per_atom": 20, "magnetic_order": "none"}, "notes_on_the_results": {"notes": ["Within 1.5 eV of the Fermi level the density of states, per eV and atom and averaged over about 0.1 eV, is highest (1.79) at −0.35 eV. It stays above half of that from −1.93 to +0.28 eV, which reaches beyond those 1.5 eV. Within 1.5 eV of the Fermi level it is lowest (0.29) at +1.25 eV."]}, "run_times": {"this_property": ["Our DFT code, r²SCAN single point with density of states (10 atoms, 363 k-points, 1,600-point k-mesh for the density of states): 18 s on 16 vCPUs (AMD EPYC)."]}}